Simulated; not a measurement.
{"material": "amorphous SiO₂/largely crystalline HfO₂ with an oxide layer of 75% In and 25% Sr", "family": "dipole layers between amorphous silica and largely crystalline hafnia", "design": {"dopant": "In", "codopant": "Sr", "share": 25}, "added_cations_1e14_per_cm2": {"In": 5.44, "Sr": 1.81}, "method": "Learned potentials made this structure. NEP89 quenched the two films, and PET-MAD relaxed them, and then, with every mass set to 25 u, melted the middle of the stack at 5000 K, held it at 3200 K for 4.5 ps, cooled it to 1400 K in 9 ps and then to 100 K, and relaxed it. r²SCAN at 500 eV (PAW, Γ point, dipole correction) then relaxed it for up to 12 steps, towards 0.12 eV/Å. Atoms tagged 0 stayed where the potentials put them, and those tagged 2 moved as one body. The undoped stacks' and crystalline oxides' values were calculated beforehand in the DFT code, with the same PAW files. A threshold shift is the vacuum step of a blank, which is the same stack with a layer of HfO₂, less this stack's.", "check_against_measurements": "This method missed its check: for six elements, differences between mean shifts were 0.32 V off, where 0.25 was allowed and predicting no change gives 0.44. That supports a large change's direction, and not its size. The other quantities are unchecked. No measured shift was compared for In. Measured with Sr alone, in other stacks: the most negative of five caps of unknown dose (Kirsch et al., Applied Physics Letters, 2008), whose shifts were 0.25 to 0.6 V in size (Sivasubramani et al., VLSI Symposium 2007).", "limits": "There is no silicon channel, gate metal or fixed charge, and the layer was put at the interface by hand. The potentials have no explicit long-range electrostatics. PET-MAD's energies favour large dipoles more than r²SCAN's do, so it probably exaggerates differences between layers. The slab's free faces can set its gap. The melt's height is fixed by an assumed volume for each oxide, which the added thickness mostly repeats.", "note": "This is one small glass. Its step scatters from glass to glass by 0.6 to 1.2 V, depending on the layer, so only the mean of many is a prediction. A state's shares are as the DFT code divides it among the atoms, and another division would give other shares.", "zero_of_the_shifts": "The blank only adds HfO₂ to HfO₂, which should shift nothing, yet its vacuum step lies 0.26 ± 0.05 V from that of the stack with no layer, for an unknown cause. So the zero of these shifts is unsure by about that much, and those from the blank were mostly more negative than the measured ones.", "threshold_shift_of_all_cells_V": {"mean": -0.549, "standard_error": 0.076, "cells": 127, "mean_from_the_stack_with_no_layer": -0.278}, "r2SCAN": {"vacuum_step_hafnia_less_silica_eV": 0.91, "slab_gap_eV": 2.358, "highest_filled_state_shares": {"O": 0.95, "Si": 0.0, "Hf": 0.04, "Sr": 0.0, "In": 0.0}, "lowest_empty_state_shares": {"O": 0.58, "Si": 0.02, "Hf": 0.03, "Sr": 0.02, "In": 0.35}, "threshold_shift_V": -2.751, "largest_force_left_eV_per_angstrom": 0.071, "dopants": {"In": {"effective_coordination_number": 4.23, "oxygen_bond_angstrom": 2.095, "share_of_its_oxygens_on_Si": 0.16, "share_of_its_oxygens_on_Hf": 0.68}, "Sr": {"effective_coordination_number": 4.82, "oxygen_bond_angstrom": 2.519, "share_of_its_oxygens_on_Si": 0.36, "share_of_its_oxygens_on_Hf": 0.45}}, "Si_O_Si_bridges": 46, "oxygens_on_one_Si": 4, "O_O_bonds": 0}, "structure_from_the_learned_potentials": {"cell_angstrom": [10.5, 10.5, 29.0], "elements": "O Si O Si O O Si Si O Si O Si O O O O Si O O O O Si Si O O O Si O O O O O Si O O O O Si O O O O Si O O Si Si Si O O O Si O O Si O O O O O O Si Si O O O O O Si Si Si Si O Hf O O Hf O O O Hf Hf O O O Hf O Hf O Hf O O Hf O O O O Hf O O O O O Hf Hf O O Hf Hf O O Hf Hf O Hf O O Hf O O O O O O O O Hf O Hf O Hf O O O O O O Hf O O O Hf Hf Hf Sr In O In O O In O O O O O O In In O O In Sr", "tags": "0011100001111100010101111001100101010111011010111111001101100000000000111122222221121211112122221211111121212222222221211112222111221212111121111111111111111111111", "positions_angstrom": [[10.264, 2.8, 5.338], [2.263, 7.018, 6.882], [3.264, 2.122, 15.322], [7.648, 0.384, 12.343], [3.69, 7.795, 10.665], [3.798, 2.827, 8.127], [10.419, 5.594, 7.378], [8.931, 3.667, 5.846], [3.517, 6.931, 5.879], [5.467, 6.796, 13.024], [5.525, 1.85, 9.768], [4.032, 2.476, 9.696], [7.984, 4.216, 11.431], [4.881, 9.968, 10.523], [2.628, 7.058, 8.463], [5.298, 7.05, 7.703], [6.586, 6.3, 8.295], [8.693, 9.708, 12.928], [7.691, 7.498, 8.36], [8.83, 6.544, 10.507], [1.378, 5.684, 6.699], [1.105, 3.111, 13.007], [4.168, 9.036, 11.568], [9.166, 2.491, 9.832], [0.708, 0.095, 10.874], [4.754, 1.205, 6.186], [3.985, 2.627, 6.523], [7.314, 0.127, 10.679], [1.709, 1.662, 12.637], [5.816, 10.239, 8.156], [1.142, 0.468, 5.968], [6.924, 6.496, 12.269], [9.658, 3.0, 8.408], [2.908, 9.914, 12.122], [2.437, 2.69, 5.974], [2.343, 4.184, 12.873], [10.167, 6.987, 8.154], [7.49, 5.673, 11.014], [3.919, 3.766, 10.673], [6.434, 0.594, 13.309], [7.506, 3.908, 5.06], [1.119, 8.069, 10.4], [5.992, 0.285, 9.735], [3.308, 9.922, 7.278], [10.464, 3.556, 11.926], [5.055, 7.336, 6.116], [0.474, 9.462, 9.774], [9.044, 7.508, 9.182], [6.445, 5.68, 9.783], [7.78, 2.561, 16.169], [9.423, 8.986, 9.709], [3.254, 4.837, 11.689], [1.452, 8.335, 6.374], [1.031, 9.946, 8.374], [2.411, 7.126, 10.035], [2.911, 1.421, 10.253], [5.306, 8.948, 5.892], [2.192, 5.721, 10.797], [4.401, 5.728, 12.374], [5.923, 6.235, 5.25], [10.247, 4.506, 8.56], [1.723, 9.815, 6.953], [6.281, 4.722, 5.822], [6.855, 5.044, 7.311], [4.933, 3.802, 5.893], [8.547, 2.899, 7.229], [9.44, 5.187, 6.156], [0.447, 2.175, 7.823], [0.943, 2.064, 6.253], [4.836, 10.209, 6.85], [2.123, 0.679, 11.458], [9.043, 2.974, 11.383], [7.721, 5.382, 16.377], [0.584, 9.273, 18.715], [0.639, 6.467, 23.876], [0.634, 8.909, 23.938], [9.389, 2.521, 23.515], [2.385, 6.516, 21.918], [4.135, 6.466, 23.875], [2.386, 1.269, 21.934], [2.385, 7.762, 23.507], [4.158, 4.132, 18.578], [8.601, 1.753, 12.294], [9.385, 9.241, 22.125], [5.761, 7.896, 17.887], [5.888, 2.521, 23.515], [4.021, 0.083, 20.069], [5.905, 1.508, 19.718], [5.602, 6.703, 14.56], [2.425, 6.839, 19.844], [5.883, 6.52, 21.917], [6.004, 5.227, 18.381], [0.638, 5.104, 22.4], [2.386, 3.987, 22.118], [7.637, 8.909, 23.94], [0.636, 3.666, 23.934], [7.633, 0.162, 20.232], [9.386, 7.765, 23.508], [0.639, 4.772, 16.552], [7.647, 7.927, 19.738], [9.331, 5.206, 18.403], [2.407, 5.397, 18.51], [4.124, 2.612, 19.995], [9.307, 6.649, 19.83], [4.136, 10.356, 22.416], [0.644, 0.088, 20.304], [9.389, 6.517, 21.921], [0.687, 4.17, 18.636], [7.637, 10.357, 22.418], [5.888, 3.992, 22.121], [7.638, 1.224, 23.893], [2.387, 2.519, 23.516], [0.636, 10.356, 22.416], [9.39, 3.987, 22.116], [7.64, 5.103, 22.397], [0.64, 1.222, 23.892], [4.134, 8.907, 23.936], [9.389, 1.487, 19.769], [4.138, 1.221, 23.891], [5.736, 2.748, 18.01], [4.172, 4.8, 16.543], [4.222, 5.35, 20.274], [0.647, 2.632, 20.041], [5.887, 9.245, 22.128], [7.64, 3.666, 23.93], [5.887, 1.273, 21.934], [5.886, 7.763, 23.507], [4.224, 7.854, 19.945], [7.64, 9.409, 18.328], [9.592, 7.915, 17.934], [4.136, 5.103, 22.399], [2.385, 9.242, 22.125], [0.568, 7.872, 20.125], [9.387, 1.268, 21.935], [2.323, 8.244, 18.28], [7.634, 6.469, 23.871], [2.39, 2.949, 18.072], [2.371, 1.518, 19.753], [0.584, 5.378, 20.295], [7.698, 2.644, 19.619], [4.136, 3.664, 23.932], [7.618, 3.759, 17.802], [4.168, 9.273, 18.367], [5.962, 6.682, 19.813], [5.781, 0.999, 15.65], [5.782, 6.237, 16.472], [9.714, 2.721, 17.959], [9.131, 9.496, 15.052], [5.061, 8.341, 12.69], [1.97, 0.286, 18.153], [2.434, 3.905, 15.879], [3.932, 9.868, 16.438], [9.875, 7.569, 14.808], [7.642, 5.488, 20.379], [9.394, 10.5, 18.365], [0.585, 3.141, 14.515], [5.93, 0.033, 18.305], [9.767, 2.245, 15.905], [2.284, 0.523, 16.065], [0.182, 0.368, 15.573], [7.606, 9.673, 16.318], [9.606, 6.292, 16.45], [9.872, 7.703, 12.473]]}, "structure_after_r2SCAN": {"cell_angstrom": [10.5, 10.5, 29.0], "elements": "O Si O Si O O Si Si O Si O Si O O O O Si O O O O Si Si O O O Si O O O O O Si O O O O Si O O O O Si O O Si Si Si O O O Si O O Si O O O O O O Si Si O O O O O Si Si Si Si O Hf O O Hf O O O Hf Hf O O O Hf O Hf O Hf O O Hf O O O O Hf O O O O O Hf Hf O O Hf Hf O O Hf Hf O Hf O O Hf O O O O O O O O Hf O Hf O Hf O O O O O O Hf O O O Hf Hf Hf Sr In O In O O In O O O O O O In In O O In Sr", "tags": "0011100001111100010101111001100101010111011010111111001101100000000000111122222221121211112122221211111121212222222221211112222111221212111121111111111111111111111", "positions_angstrom": [[10.264, 2.8, 5.338], [2.263, 7.018, 6.882], [3.213, 2.32, 15.197], [7.626, 0.432, 12.304], [3.683, 7.874, 10.623], [3.798, 2.827, 8.127], [10.419, 5.594, 7.378], [8.931, 3.667, 5.846], [3.517, 6.931, 5.879], [5.492, 6.841, 12.976], [5.543, 1.884, 9.741], [4.048, 2.502, 9.701], [8.01, 4.237, 11.414], [4.886, 10.024, 10.495], [2.628, 7.058, 8.463], [5.298, 7.05, 7.703], [6.586, 6.3, 8.295], [8.648, 9.77, 12.909], [7.691, 7.498, 8.36], [8.844, 6.552, 10.484], [1.378, 5.684, 6.699], [1.11, 3.154, 12.982], [4.184, 9.094, 11.544], [9.14, 2.488, 9.813], [0.72, 0.123, 10.864], [4.754, 1.205, 6.186], [3.985, 2.627, 6.523], [7.345, 0.154, 10.627], [1.699, 1.687, 12.65], [5.816, 10.239, 8.156], [1.142, 0.468, 5.968], [6.961, 6.537, 12.242], [9.658, 3.0, 8.408], [2.926, 9.959, 12.11], [2.437, 2.69, 5.974], [2.364, 4.207, 12.82], [10.167, 6.987, 8.154], [7.509, 5.686, 11.001], [3.962, 3.816, 10.633], [6.348, 0.677, 13.174], [7.506, 3.908, 5.06], [1.104, 8.083, 10.389], [6.012, 0.322, 9.72], [3.308, 9.922, 7.278], [10.508, 3.55, 11.833], [5.055, 7.336, 6.116], [0.47, 9.481, 9.782], [9.05, 7.524, 9.176], [6.45, 5.685, 9.78], [7.753, 2.737, 16.08], [9.419, 9.01, 9.682], [3.286, 4.866, 11.661], [1.452, 8.335, 6.374], [1.031, 9.946, 8.374], [2.413, 7.162, 10.035], [2.916, 1.468, 10.264], [5.306, 8.948, 5.892], [2.225, 5.754, 10.777], [4.435, 5.771, 12.32], [5.923, 6.235, 5.25], [10.247, 4.506, 8.56], [1.723, 9.815, 6.953], [6.281, 4.722, 5.822], [6.855, 5.044, 7.311], [4.933, 3.802, 5.893], [8.547, 2.899, 7.229], [9.44, 5.187, 6.156], [0.447, 2.175, 7.823], [0.943, 2.064, 6.253], [4.836, 10.209, 6.85], [2.124, 0.721, 11.466], [9.061, 2.989, 11.365], [7.702, 5.576, 16.309], [0.566, 9.515, 18.627], [0.615, 6.741, 23.787], [0.61, 9.182, 23.849], [9.365, 2.794, 23.426], [2.361, 6.79, 21.828], [4.11, 6.739, 23.786], [2.362, 1.542, 21.844], [2.361, 8.036, 23.418], [4.141, 4.372, 18.515], [8.597, 1.789, 12.282], [9.361, 9.515, 22.035], [5.739, 8.126, 17.805], [5.864, 2.794, 23.426], [4.004, 0.338, 19.974], [5.879, 1.746, 19.636], [5.62, 6.765, 14.504], [2.398, 7.086, 19.759], [5.858, 6.794, 21.828], [5.989, 5.449, 18.32], [0.614, 5.377, 22.31], [2.362, 4.26, 22.029], [7.613, 9.182, 23.85], [0.612, 3.939, 23.845], [7.607, 0.412, 20.13], [9.362, 8.038, 23.419], [0.629, 4.964, 16.461], [7.629, 8.182, 19.643], [9.321, 5.439, 18.33], [2.383, 5.629, 18.428], [4.101, 2.865, 19.918], [9.285, 6.901, 19.757], [4.112, 10.629, 22.326], [0.625, 0.349, 20.202], [9.365, 6.79, 21.832], [0.669, 4.41, 18.564], [7.613, 10.63, 22.329], [5.864, 4.265, 22.031], [7.613, 1.497, 23.803], [2.363, 2.792, 23.427], [0.612, 10.629, 22.327], [9.366, 4.26, 22.027], [7.616, 5.376, 22.308], [0.616, 1.495, 23.803], [4.11, 9.181, 23.847], [9.372, 1.731, 19.694], [4.113, 1.495, 23.802], [5.713, 2.973, 17.923], [4.155, 5.026, 16.479], [4.199, 5.616, 20.18], [0.633, 2.886, 19.949], [5.863, 9.519, 22.039], [7.616, 3.939, 23.841], [5.863, 1.546, 21.844], [5.861, 8.037, 23.418], [4.202, 8.112, 19.858], [7.619, 9.662, 18.26], [9.574, 8.159, 17.83], [4.112, 5.376, 22.31], [2.361, 9.515, 22.036], [0.539, 8.136, 20.04], [9.363, 1.541, 21.846], [2.3, 8.476, 18.196], [7.61, 6.742, 23.781], [2.379, 3.171, 17.975], [2.355, 1.758, 19.675], [0.565, 5.643, 20.198], [7.675, 2.887, 19.537], [4.112, 3.938, 23.843], [7.582, 3.958, 17.704], [4.152, 9.503, 18.29], [5.943, 6.929, 19.743], [5.776, 1.175, 15.567], [5.766, 6.451, 16.443], [9.68, 2.954, 17.879], [9.149, 9.64, 15.055], [5.102, 8.38, 12.623], [1.972, 0.517, 18.064], [2.433, 4.089, 15.852], [3.925, 10.052, 16.334], [9.882, 7.728, 14.783], [7.624, 5.751, 20.283], [9.372, 10.749, 18.272], [0.503, 3.264, 14.441], [5.903, 0.272, 18.207], [9.742, 2.372, 15.877], [2.288, 0.71, 15.988], [0.187, 0.515, 15.516], [7.573, 9.903, 16.229], [9.591, 6.47, 16.414], [9.778, 7.751, 12.502]]}, "run_times": ["melt and quench of 2 cells with the learned potential PET-MAD, 64 runs (163 atoms): 2,027 to 4,912 s each on 4 vCPUs (AMD EPYC, Intel Xeon).", "r²SCAN relaxation, 127 runs (163 atoms): 136 to 1,043 s each on 16 vCPUs (AMD EPYC, Intel Xeon).", "HSE06 single point, 4 runs (163 atoms): 420 to 833 s each on 16 vCPUs (AMD EPYC, Intel Xeon)."]}